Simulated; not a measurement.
{"formula": "TaS3", "space_group": "P2_1/m", "property": "Bader charges", "method": {"name": "r²SCAN+rVV10, with Bader's analysis of the density", "program": "our DFT code", "known_error": "In our tests on over 100 crystals, our DFT code's and VASP's mean charges of an element differed by 0.01 e in the median, and by about 0.3 e at most, in perchlorates, where our DFT code's match a calculation with all the electrons."}, "notes": ["Sites are numbered by element in the order of the structure's list, and are given only where an element's atoms differ by 0.05 e or more.", "A Bader charge is not an oxidation state: in a salt it's usually smaller, and in an alloy it also counts how the atoms share the space.", "Our own script averages the atoms' charges, and gives any maximum of the density on a bond between two like atoms of a non-metal or metalloid to those atoms.", "Electrons between the atoms, as in an electride, count as an atom's unless the density has a maximum there.", "The values leave out spin–orbit coupling."], "structure": {"cell": {"a": 9.56, "b": 3.349, "c": 14.738, "beta": 107.66}, "sites": [["Ta", "2e", 0.024, 0.25, 0.3815], ["Ta", "2e", 0.339, 0.25, 0.0409], ["Ta", "2e", 0.3947, 0.25, 0.7023], ["S", "2e", 0.1265, 0.25, 0.5642], ["S", "2e", 0.4051, 0.25, 0.2238], ["S", "2e", 0.4612, 0.25, 0.9062], ["S", "2e", 0.5845, 0.25, 0.4158], ["S", "2e", 0.7705, 0.25, 0.2536], ["S", "2e", 0.7718, 0.25, 0.5997], ["S", "2e", 0.8251, 0.25, 0.0693], ["S", "2e", 0.8398, 0.25, 0.9315], ["S", "2e", 0.9344, 0.25, 0.7343]], "relaxed_in": "r²SCAN+rVV10", "starting_structure": "a measured one from the Crystallography Open Database"}, "values": {"mean_charges_e": {"Ta": 2.06, "S": -0.69}, "charges_of_unlike_sites_e": {"Ta1": 2.02, "Ta2": 2.01, "Ta3": 2.14, "S1": -0.95, "S2": -0.87, "S3": -0.96, "S4": -0.76, "S5": -0.9, "S6": -0.36, "S7": -0.41, "S8": -0.45, "S9": -0.51}, "mean_basin_volumes_Å3": {"Ta": 11.6, "S": 21.1}}, "ground_state": {"method": "r²SCAN+rVV10", "program": "our DFT code", "energy_above_hull_meV_per_atom": 0, "magnetic_order": "none"}, "run_times": {"this_property": ["Our DFT code, r²SCAN+rVV10 single point with Bader charges (24 atoms, 216 k-points): 29 s on 16 vCPUs (AMD EPYC)."]}}